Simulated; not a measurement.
{"molecule": "V(OH)3", "what": "How trihydroxovanadium ionises, takes up an electron and breaks into ions, in the gas", "formula": "H3O3V", "ligands": {"OH": "hydroxo"}, "about": "Each species is calculated as one molecule in vacuum, in its lowest form found. Molecules are chosen to fill series, and some have never been made.", "series": ["The ions of M(OH)3, in the gas", "The ions of VX3, in the gas", "The ions of V(OH)ₙ, in the gas", "Ions by the loss of OH from M(OH)3, in the gas", "Ions by the loss of X from VX3, in the gas", "Ions by the loss of OH from V(OH)ₙ, in the gas"], "method": {"program": "PySCF 2.15.1, with density fitting. Our own code converges most of its orbitals, by direct minimisation, moves the atoms, and does some of its sums in a faster order.", "structures": "Relaxed in ωB97X-D3(BJ) and def2-TZVP (def2-SVP on C and H past 12 atoms), with core potentials beyond Kr, and with diffuse s and p functions for an anion. Differences of its forces gave the harmonic vibrations. Hirshfeld's charges and spins rest on spherical, spin-restricted Hartree–Fock atoms in their ground configurations, with fractional fillings.", "search": "A neutral's shapes, conformers and spins were searched with the learned potential OrbMol-v2, and then with DFT. Each ion was relaxed in its likely spins, first in def2-SVP, from the neutral's structure, from forms that the potential proposed and, with up to 8 atoms, from stretched and bent ones. It's the lowest form that any start reached, even if its bonds changed. Other isomers weren't searched for, and may lie lower.", "energies": "Differences of single points on those structures, with all electrons and scalar relativity (X2C), in x2c-TZVPPall with diffuse s, p and d functions (on H, x2c-TZVPall with a diffuse s). Each electronic state is the lowest found in ωB97X-D3(BJ), and the other methods start from it. Open shells are unrestricted, and so is a singlet where that was found to lower it. The main method is ωB97M-V, whose VV10 term is added after convergence, and B2GP-PLYP is a double hybrid. Each species has the spin that is lowest in ωB97M-V, unless all three other functionals put another lower. PBE0, and r²SCAN more so, tend to spread a hole or an extra electron too widely, which makes such ions too stable. An anion counts only if it holds its electron, in ωB97M-V and at its own structure, since the energy of one that doesn't depends on the basis.", "CCSD(T)": "On BHandHLYP's determinant of the same state, in x2c-QZVPPall with diffuse s to f functions (on H, x2c-TZVPPall with diffuse s and p). The empty orbitals are cut to the natural ones with fillings over about 10⁻⁴, and MP2 adds the rest. The valence is correlated, with the outer core of groups 1 to 12 and the filled d shell of groups 13 and 14. It isn't extrapolated to a complete basis.", "shared_terms": "Every method's value includes the same spin–orbit shift, from two-component X2C with Boettger's screening, in a split-valence basis, with 30% exact and 70% non-collinear Slater exchange, whose spin part is scaled where a transition metal's spin would otherwise change. In tests that scaling itself lowered a state by up to 0.14 eV (2% of an ionisation energy), and which states had it isn't recorded. The shift can also miss much of a degenerate level's lowering, which matters most in small radicals of heavy metals. Adiabatic values and thresholds are for 0 K, with the same unscaled zero-point energies. Vertical ones have none. An affinity is positive where the anion lies below the neutral.", "neutrals_whose_search_was_refined_in_PBE0-D3(BJ)_in_dft": ["V(OH)3", "OH"]}, "checks_against_measurements": ["On 24 measured vertical ionisation energies of transition metals' compounds (d⁰ and d¹⁰ halides and oxides, metallocenes and two carbonyls), ωB97M-V is off by a mean of 0.22 eV (2.3%), which passes the limit of 5% that was set beforehand, as do its trends. It had no case like this one, so this counts as unchecked.", "On 23 measured adiabatic ionisation energies of transition metals' compounds (small oxides, carbonyls, Cp compounds and three monofluorides), ωB97M-V is off by a mean of 0.22 eV (2.9%), which passes the limit of 5% that was set beforehand, as do its trends. It had no case like this one, so this counts as unchecked.", "On 36 measured adiabatic electron affinities of transition metals' compounds (mostly oxides and carbonyls, with only two halides), ωB97M-V is off by a mean of 0.20 eV (9.8%), which passes the limit of 12% that was set beforehand, as do its trends. It had no case like this one, so this counts as unchecked.", "On 14 measured vertical detachment energies (two thirds of them of metal halides' closed-shell anions), ωB97M-V is off by a mean of 0.13 eV (2.7%), but that is too few to judge. It gave no value for 1 more. Its mean signed error is -2.0%, and its largest is 0.22 eV. Its differences between related molecules are 17% off, and 5 of the 5 that are clearly not zero have the right sign. The other methods' mean errors are PBE0-D3(BJ) 11.1% on 14, r²SCAN-D4 15.0% on 14, B2GP-PLYP-D3(BJ) 5.4% on 14, CCSD(T) 1.2% on 14.", "On 16 measured thresholds of dissociative ionisation (of halomethanes, three hydrides and three carbonyls), ωB97M-V is off by a mean of 0.25 eV (2.1%), which passes the limit of 3% that was set beforehand, as do its trends. It had no case like this one, so this counts as unchecked.", "Vertical affinities and the other thresholds have no check of their own."], "check_of_the_search": "120 of these molecules, of up to 25 atoms, were drawn at random and calculated again from other starts, with twice the search. Of 63 main-group ones, 59 kept their ionisation energies and adiabatic affinity within 0.05 eV (about 0.5% of an ionisation energy), and in 1 a value changed by over 0.2 eV or only one search found the ion. Of 57 with a transition metal, 54 kept their ionisation energies and adiabatic affinity within 0.05 eV (about 0.5% of an ionisation energy), and in none a value changed by over 0.2 eV or only one search found the ion.", "check_in_a_second_code": "Psi4 1.11 repeated ωB97M-V's single points for 56 small molecules drawn at random, from its own first guess and with no search for the electronic state. Of 99 adiabatic ionisation energies and affinities, 88 agree within 0.02 eV (about 0.2% of an ionisation energy, or 1% of an affinity), and 9 differ by over 0.1 eV. In 8 of those Psi4's total energies are the higher, as they would be if it stopped in a higher state. The median difference is 0.3 meV. ", "doubts": ["Some of these results are doubtful; see the notes after them."], "ionisation": {"vertical_ionisation_energy": {"eV": {"ωB97M-V": 8.59, "PBE0-D3(BJ)": 8.46, "r²SCAN-D4": 8.0, "B2GP-PLYP-D3(BJ)": 8.18, "CCSD(T)": 8.32}, "agreement": "They agree on its sign, and span 0.59 eV (7% of ωB97M-V's).", "of_which_eV": {"spin–orbit": 0.0}}, "adiabatic_ionisation_energy": {"eV": {"ωB97M-V": 7.73, "PBE0-D3(BJ)": 7.61, "r²SCAN-D4": 7.25, "B2GP-PLYP-D3(BJ)": 7.39, "CCSD(T)": 7.48}, "agreement": "They agree on its sign, and span 0.48 eV (6% of ωB97M-V's).", "of_which_eV": {"zero-point": 0.02, "spin–orbit": 0.0}}, "the_ion's_relaxation_from_the_neutral's_structure_in_ωB97M-V_eV": -0.88, "the_orbital_that_is_emptied_in_ωB97M-V": {"percent_on": {"V 3d": 80, "O 2p": 13, "beyond the free atoms' filled and partly filled shells": 4}, "rms_radius_Å": 1.1, "without_that_electron_it_is_a": "doublet"}}, "attachment": {"vertical_electron_affinity": {"eV": {"ωB97M-V": 0.18, "PBE0-D3(BJ)": 0.28, "r²SCAN-D4": 0.26, "B2GP-PLYP-D3(BJ)": 0.27, "CCSD(T)": 0.26}, "agreement": "They agree on its sign, and span 0.10 eV (56% of ωB97M-V's).", "of_which_eV": {"spin–orbit": 0.0}}, "adiabatic_electron_affinity": {"eV": {"ωB97M-V": 0.86, "PBE0-D3(BJ)": 0.87, "r²SCAN-D4": 0.76, "B2GP-PLYP-D3(BJ)": 0.88, "CCSD(T)": 0.87}, "agreement": "They agree on its sign, and span 0.12 eV (14% of ωB97M-V's).", "of_which_eV": {"zero-point": 0.03, "spin–orbit": 0.0}}, "anion's_vertical_detachment_energy": {"eV": {"ωB97M-V": 1.46, "PBE0-D3(BJ)": 1.54, "r²SCAN-D4": 1.39, "B2GP-PLYP-D3(BJ)": 1.47, "CCSD(T)": 1.53}, "agreement": "They agree on its sign, and span 0.15 eV (10% of ωB97M-V's).", "of_which_eV": {"spin–orbit": 0.0}}, "the_ion's_relaxation_from_the_neutral's_structure_in_ωB97M-V_eV": -0.64, "the_extra_electron's_orbital_in_the_relaxed_anion_in_ωB97M-V": {"percent_on": {"V 3d": 68, "V 4s": 28}, "rms_radius_Å": 1.6, "without_that_electron_it_is_a": "triplet"}}, "breaking": {"a_threshold_is": "The least energy that an electron has to bring, for two parts at rest in their lowest forms. An ion can appear later than that, since no barrier or rate of breaking is calculated, and attachment happens only at the molecule's resonances, which aren't calculated either. A negative threshold means that the step gives out energy. To break a bond into neutrals or an ion pair, an electron usually has to excite the molecule first, which can take several eV more than the energy given. Only the breaks that are listed were calculated, and another, such as one within a ligand or the loss of H2 or HX, may need less.", "breaks": [{"parts": [{"species": "V(OH)2", "name": "dihydroxovanadium", "spins": {"V(OH)2": "quartet", "V(OH)2⁺": "triplet", "V(OH)2⁻": "triplet"}, "in_ωB97M-V_eV": {"adiabatic ionisation energy": 7.57, "adiabatic electron affinity": 0.29}}, {"species": "OH", "name": "hydroxyl radical", "spins": {"OH": "doublet", "OH⁺": "triplet", "OH⁻": "singlet"}, "in_ωB97M-V_eV": {"adiabatic ionisation energy": 12.98, "adiabatic electron affinity": 1.7}}], "thresholds": [{"bond dissociation energy at 0 K": "V(OH)3 → V(OH)2 + OH", "eV": {"ωB97M-V": 3.91, "PBE0-D3(BJ)": 3.83, "r²SCAN-D4": 4.05, "B2GP-PLYP-D3(BJ)": 3.85, "CCSD(T)": 3.99}, "agreement": "They agree on its sign, and span 0.22 eV (6% of ωB97M-V's).", "of_which_eV": {"zero-point": -0.11, "spin–orbit": 0.0}}, {"dissociative ionisation": "e⁻ + V(OH)3 → V(OH)2⁺ + OH + 2 e⁻", "eV": {"ωB97M-V": 11.48, "PBE0-D3(BJ)": 11.43, "r²SCAN-D4": 11.74, "B2GP-PLYP-D3(BJ)": 11.44, "CCSD(T)": 11.64}, "agreement": "They agree on its sign, and span 0.31 eV (3% of ωB97M-V's).", "of_which_eV": {"zero-point": -0.09, "spin–orbit": 0.0}, "dissociation_energy_of_V(OH)3⁺_into_these_in_ωB97M-V_eV": 3.76}, {"dissociative ionisation": "e⁻ + V(OH)3 → V(OH)2 + OH⁺ + 2 e⁻", "eV": {"ωB97M-V": 16.89, "PBE0-D3(BJ)": 16.78, "r²SCAN-D4": 17.05, "B2GP-PLYP-D3(BJ)": 16.78, "CCSD(T)": 16.91}, "agreement": "They agree on its sign, and span 0.27 eV (2% of ωB97M-V's).", "of_which_eV": {"zero-point": -0.15, "spin–orbit": 0.0}, "dissociation_energy_of_V(OH)3⁺_into_these_in_ωB97M-V_eV": 9.16}, {"dissociative attachment": "e⁻ + V(OH)3 → V(OH)2⁻ + OH", "eV": {"ωB97M-V": 3.62, "PBE0-D3(BJ)": 3.71, "r²SCAN-D4": 3.96, "B2GP-PLYP-D3(BJ)": 3.78, "CCSD(T)": 3.76}, "agreement": "They agree on its sign, and span 0.34 eV (9% of ωB97M-V's).", "of_which_eV": {"zero-point": -0.16, "spin–orbit": 0.0}, "dissociation_energy_of_V(OH)3⁻_into_these_in_ωB97M-V_eV": 4.47}, {"dissociative attachment": "e⁻ + V(OH)3 → V(OH)2 + OH⁻", "eV": {"ωB97M-V": 2.21, "PBE0-D3(BJ)": 2.25, "r²SCAN-D4": 2.44, "B2GP-PLYP-D3(BJ)": 2.11, "CCSD(T)": 2.21}, "agreement": "They agree on its sign, and span 0.33 eV (15% of ωB97M-V's).", "of_which_eV": {"zero-point": -0.11, "spin–orbit": 0.0}, "dissociation_energy_of_V(OH)3⁻_into_these_in_ωB97M-V_eV": 3.06}, {"ion pair": "e⁻ + V(OH)3 → V(OH)2⁺ + OH⁻ + e⁻", "eV": {"ωB97M-V": 9.78, "PBE0-D3(BJ)": 9.85, "r²SCAN-D4": 10.12, "B2GP-PLYP-D3(BJ)": 9.7, "CCSD(T)": 9.86}, "agreement": "They agree on its sign, and span 0.42 eV (4% of ωB97M-V's).", "of_which_eV": {"zero-point": -0.08, "spin–orbit": 0.0}}]}], "notes": ["In ωB97M-V the lowest dissociative ionisation here is e⁻ + V(OH)3 → V(OH)2⁺ + OH + 2 e⁻, at 11.48 eV. It's the lowest in the other methods too.", "In ωB97M-V the lowest dissociative attachment here is e⁻ + V(OH)3 → V(OH)2 + OH⁻, at 2.21 eV. It's the lowest in the other methods too."]}, "structures": [{"species": "V(OH)3", "spin": "triplet", "⟨S²⟩_in_ωB97M-V": 2.01, "spins_relaxed": ["singlet", "triplet"], "in_ωB97X-D3(BJ)": {"parts": [{"part": "V", "count": 1, "Hirshfeld_charge_e": 0.59, "Hirshfeld_spin": 1.93}, {"part": "OH", "count": 1, "distances_Å": {"V–O": 1.782}, "Hirshfeld_charge_e": -0.18, "Hirshfeld_spin": 0.01}, {"part": "OH", "count": 2, "distances_Å": {"V–O": 1.802}, "Hirshfeld_charge_e": -0.21, "Hirshfeld_spin": 0.04}], "angles_degrees": {"O–V–O": [115, 122]}, "zero_point_energy_eV": 1.039, "harmonic_wavenumbers_cm⁻¹": "110 134 195 220 292 352 375 489 584 684 742 779 3921 3929 3962", "atoms_Å": "V 0.000 0.000 0.000; O 0.111 0.462 -1.718; H -0.434 0.530 -2.501; O -1.577 -0.054 0.870; H -2.128 0.666 1.184; O 1.458 -0.150 1.044; H 2.061 0.512 1.386"}}, {"species": "V(OH)3⁺", "spin": "doublet", "⟨S²⟩_in_ωB97M-V": 0.76, "spins_relaxed": ["doublet", "quartet"], "starts_relaxed": {"by the learned potential": 32, "by DFT": 8}, "in_ωB97X-D3(BJ)": {"parts": [{"part": "V", "count": 1, "Hirshfeld_charge_e": 0.9, "Hirshfeld_spin": 1.04}, {"part": "OH", "count": 3, "distances_Å": {"V–O": 1.687}, "Hirshfeld_charge_e": 0.03, "Hirshfeld_spin": -0.01}], "angles_degrees": {"O–V–O": [120]}, "zero_point_energy_eV": 1.058, "harmonic_wavenumbers_cm⁻¹": "49 205 206 221 339 345 449 450 570 840 949 949 3823 3826 3847", "atoms_Å": "V 0.000 0.000 0.000; O -0.250 0.053 -1.668; H -0.054 0.024 -2.614; O -1.320 0.018 1.052; H -2.241 0.018 1.344; O 1.562 -0.180 0.612; H 2.263 -0.316 1.263"}}, {"species": "V(OH)3⁻", "spin": "quartet", "⟨S²⟩_in_ωB97M-V": 3.76, "spins_relaxed": ["doublet", "quartet"], "electronic_energies_of_other_low_spins_over_this_one_eV": {"doublet": {"ωB97M-V": 0.49, "PBE0-D3(BJ)": 0.5, "r²SCAN-D4": 0.35, "B2GP-PLYP-D3(BJ)": 0.47, "note": "This is a mixture of spins (⟨S²⟩ is 1.60 in ωB97M-V), so the pure doublet's gap may differ much."}}, "starts_relaxed": {"by the learned potential": 56, "by DFT": 13}, "in_ωB97X-D3(BJ)": {"parts": [{"part": "V", "count": 1, "Hirshfeld_charge_e": 0.13, "Hirshfeld_spin": 2.82}, {"part": "OH", "count": 3, "distances_Å": {"V–O": 1.911}, "Hirshfeld_charge_e": -0.38, "Hirshfeld_spin": 0.06}], "angles_degrees": {"O–V–O": [120]}, "zero_point_energy_eV": 1.011, "harmonic_wavenumbers_cm⁻¹": "120 163 165 207 334 336 492 553 555 574 593 593 3876 3876 3878", "atoms_Å": "V 0.000 0.000 0.000; O -1.751 0.600 -0.477; H -2.212 0.105 -1.158; O 0.217 -1.241 1.438; H 0.203 -2.174 1.216; O 1.533 0.738 -0.872; H 1.871 0.273 -1.640"}}], "notes_on_the_results": {"doubts": ["CCSD(T) is unsure, since its triples move it by 0.81 eV for the vertical ionisation energy (and over 0.6 eV for the adiabatic ionisation energy).", "The methods disagree on the spin of V(OH)2⁻: the quintet is lower in r²SCAN-D4, by up to 0.06 eV. The relaxed V(OH)2⁻ is taken as the triplet in every method.", "In ωB97M-V, V(OH)2⁻ is a mixture of spins (⟨S²⟩ is 2.24, against 2.00 for a pure triplet), and no energy is corrected for that."]}, "run_times": ["ωB97X-D3(BJ) relaxations of a neutral species, with its vibrations, and its single points in four functionals and with spin–orbit coupling, and its ions at that structure, its Hartree–Fock orbitals and its dipole in small fields, in PySCF, 3 runs (2 to 7 atoms): 21 to 711 s each on 4 vCPUs (AMD EPYC).", "CCSD(T) in a quadruple-zeta basis, in PySCF, 6 runs (7 atoms): 347 to 574 s each on 16 vCPUs (AMD EPYC).", "search over the ions' shapes, conformers and spins, with the learned potential OrbMol-v2, 2 runs (5 to 7 atoms): 34 to 59 s each on 4 vCPUs (AMD EPYC).", "ωB97X-D3(BJ) relaxations of a cation, with its vibrations, and its single points in four functionals and with spin–orbit coupling, in PySCF, 3 runs (2 to 7 atoms): 16 to 909 s each on 4 vCPUs (AMD EPYC).", "ωB97X-D3(BJ) relaxations of an anion, with its vibrations, and its single points in four functionals and with spin–orbit coupling, in PySCF, 3 runs (2 to 7 atoms): 16 to 1,876 s each on 4 vCPUs (AMD EPYC).", "search over shapes, conformers and spins, with the learned potential OrbMol-v2 (5 atoms): 30 s on 4 vCPUs (AMD EPYC).", "CCSD(T) in a quadruple-zeta basis, in PySCF, 6 runs (5 atoms): 149 to 415 s each on 8 vCPUs (AMD EPYC, Intel Xeon).", "CCSD(T) in a quadruple-zeta basis, in PySCF, 3 runs (2 atoms): 8 s each on 4 vCPUs (AMD EPYC)."]}